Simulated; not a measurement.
{"formula": "YBi2TaO8", "space_group": "Cmmm", "property": "plasma frequency and Fermi velocity", "method": {"name": "r²SCAN", "program": "The DFT code and BoltzTraP2 26.3.1", "known_error": "In our tests on 28 metals, its plasma frequencies missed the measured ones by 13% in the median and were mostly too high, most of all in the magnets Fe and FeSn, at 1.7 and 2.6 times the measured."}, "notes": ["BoltzTraP2 interpolated the bands from 505 irreducible k-points. The sums over the Fermi surface are at 300 K, without spin–orbit coupling. The plasma frequency is Drude's, unscreened. All electrons are taken to have one mean free path λ, which isn't calculated. Correlations that make electrons heavier are left out."], "caution": "The crystal's structure or ground state is in some doubt; see the notes after the results.", "structure": {"cell": {"a": 7.059, "b": 7.091, "c": 6.827}, "sites": [["Y", "2a", 0, 0, 0], ["Bi", "4l", 0, 0.5, 0.2553], ["Ta", "2d", 0, 0, 0.5], ["O", "4i", 0, 0.3151, 0], ["O", "4j", 0, 0.285, 0.5], ["O", "8o", 0.1837, 0, 0.2787]], "relaxed_in": "r²SCAN", "starting_structure": "a calculated one from the Alexandria database"}, "values": {"plasma_frequency_eV": 1.66, "rms_fermi_velocity_1e5_m_per_s": 2.37, "resistivity_times_mean_free_path_1e-16_ohm_m2": 49.0, "lowest_plasma_frequency_eV": 0.9, "highest_plasma_frequency_eV": 2.01, "resistivity_times_mean_free_path_along_best_axis_1e-16_ohm_m2": 35.5, "resistivity_times_mean_free_path_along_worst_axis_1e-16_ohm_m2": 140}, "ground_state": {"method": "r²SCAN", "program": "dft", "energy_above_hull_meV_per_atom": 118, "magnetic_order": "none"}, "notes_on_the_results": {"notes": ["The plasma frequency is 2.01 eV along c, 1.84 along a and 0.90 along b, with a root mean square of 1.66. On their own k-mesh, these sums have 0.27 states per eV and atom at the Fermi level.", "The resistivity times λ is 35.5 × 10⁻¹⁶ Ω m² along a, 38.7 along c and 140 along b, with a harmonic mean of 49.0.", "The remaining notes are on the crystal's structure and ground state.", "By the formula's charges, its Bi has a partly filled s shell, so in the real crystal those ions may split into two valences and open a gap. In our tests BaBiO₃, SrBiO₃ and BiO₂ were metals with one Bi site, but had gaps in lower forms with two."]}, "run_times": {"this_property": ["r²SCAN single point with band energies, 5 runs (12 atoms, 256 k-points): from 9 s (bands at 93 k-points) to 12 s (bands at 320 k-points) on 16 vCPUs (AMD EPYC), summing to 51 s.", "BoltzTraP2, band interpolation and Boltzmann transport, 3 runs (12 atoms, 2 bands): from 2 s (93 irreducible k-points) to 3 s (505 irreducible k-points) on 4 vCPUs (AMD EPYC), summing to 7 s.", "Together these used 14 vCPU-minutes."]}}